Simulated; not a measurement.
{"property": "XPS core-level shifts at a defect", "host": "wurtzite AlN", "formula": "AlN", "space_group": "P6_3mc", "defect": "As on a site of N", "symbol": "As_N(0)", "charge": 0, "series": ["Core-level shifts of As in wurtzite AlN", "Core-level shifts of the host's atoms around a guest on a site of N in wurtzite AlN"], "method": "Every value is calculated by DFT, and not measured, in the plane-wave PAW program VASP 6.6.1. The cell has 160 sites, on a lattice from r²SCAN in our DFT code, with one mean-value k-point, a cutoff of 410 eV and the PAW files Al_GW, As_GW and N. The start is the lowest state of this charge in an earlier search of many sites, shapes and spins, in r²SCAN and HSE06. Its relaxation is in the meta-GGA r²SCAN, as a closed shell. That state's bonds, charges and core levels are used to choose at most three atoms, within 5.5 Å of the defect. On that structure, r²SCAN, the screened hybrid HSE06 and the GGA PBEsol give each one's binding energy as the difference of two total energies (ΔSCF), without and with a whole core hole. Its electron leaves the cell, the valence electrons relax, and the atoms and the other core electrons are held. The hole has no spin, and there is no spin–orbit coupling. Such an energy holds a constant of the PAW file, so only its shift is given, from a reference in the same supercell. Our own code aligns each cell with the perfect one by its far atoms' core levels, and takes out the potential of a charged defect's images, as Kumagai and Oba's point charges (Phys. Rev. B 89, 195205) in the crystal's calculated static permittivity. Bader charges are from critic2, with the smooth valence density summed in the whole density's basins, so they can differ from all-electron ones. The warm-ups start from neutral atoms' density, which in a charged cell draws a harmless warning from VASP's mixer (BRMIX).", "definitions": "A positive shift is to a higher binding energy. It's that between two peaks of one sample, with one Fermi level, in the limit of few defects. A defect that moves the Fermi level also moves all the peaks together, which isn't counted. A charged defect's own potential is counted, with no screening by free carriers or by a nearby defect of the other sign. The initial-state part is from the Kohn–Sham core level in the ground state, and the screening part is the rest, which is negative where the electrons screen the hole better than at the reference. The final state is the one that an SCF with a closed shell reached, and there are no satellites, widths or intensities. Few atoms lie beside a dilute defect, so a shift doesn't show that its peak could be seen. A small v is a vacancy.", "lab_check": "This method missed its lab check, whose mark was a mean miss of 25%. On 36 shifts of a host's atom with one or two known bonds changed, r²SCAN's mean miss was 0.63 eV, or 56% of the measured shifts' mean size (59% in HSE06 and 52% in PBEsol). Of the 34 that were measured at 0.3 eV or more, it gave 33 the right sign and 1 almost no shift, but it gave the smaller shift of Si–H in silicon the wrong sign. All are lines of O, C, Si, Ge or As, so no metal's line was checked, and none was measured at a lone defect in a bulk crystal. They are of the same bond at a surface, at an interface or in a film, where its strain, screening and charge differ. Our shift was too large in 13 of the 14 where our defect was charged (mostly O–H), and too small in 15 of the 22 where it was neutral. On 6 shifts between two forms of a guest, mostly in heavily doped or implanted samples, r²SCAN's mean miss was 2.55 eV (89%), with every sign right. Most of that miss is from two shifts in SiO₂ between forms of opposite charge, which it made about 2.5 times too large.", "known_error": "In our tests in r²SCAN, a cell about twice as large moved 35 shifts at 16 charged defects by a mean 0.02 eV (1.5% of their mean size) and at most 0.08, and 12 shifts at 6 neutral ones by a mean 0.04 eV (6%) and at most 0.15, at a deep defect in silicon. A cutoff of 600 eV with harder PAW files for the light elements moved 20 shifts by a mean 0.01 eV (0.7%). Like atoms' core levels in the perfect cells differ by up to 0.04 eV, and mostly by under 0.01, so a shift of under 0.1 eV means little. Searching 61 defects again, with three times the random moves, found a lower state at 7 of their 183 stable charges (4%).", "notes": ["This PAW file for As freezes the shallow 3d shell that holds the hole, which can put its shifts off, above all beside O or F. ", "In our tests on a few gas molecules, the frozen core of this PAW file for Al put two Al 2p shifts a mean 0.15 eV (12%) off all-electron ΔSCF's in PySCF."], "lines": [{"line": "As 3d", "atom": "As1", "which": "the defect's own As", "neighbours_in_r²SCAN": "4 Al at 2.23 to 2.27 Å", "Bader_charge_in_r²SCAN_e": -2.2, "against": "the line of As_Al(+2) in the same crystal", "shift_eV": {"r²SCAN": -6.33, "HSE06": -6.33, "PBEsol": -5.85}, "agreement_between_methods": "The three methods agree on the sign. They span 0.48 eV, or 8% of their mean size.", "parts_in_r²SCAN_eV": {"initial_state": -6.54, "screening": 0.21}, "alignment_and_images_included_in_r²SCAN_eV": -0.78, "reference_sites_in_r²SCAN": [{"neighbours": "4 N at 1.82 to 1.83 Å", "Bader_charge_e": 2.11}]}, {"line": "Al 2p", "atom": "Al3", "which": "the Al whose bonds the defect changes most, or one of several such, which is on or near a site of its own, 2.2 Å from the nearest part of the defect", "neighbours_in_r²SCAN": "3 N at 1.87 to 1.88 Å and 1 As at 2.23 Å", "Bader_charge_in_r²SCAN_e": 2.34, "against": "the line of Al in the perfect crystal", "shift_eV": {"r²SCAN": -0.5, "HSE06": -0.48, "PBEsol": -0.46}, "agreement_between_methods": "The three methods agree on the sign. They span 0.04 eV, or 8% of their mean size.", "parts_in_r²SCAN_eV": {"initial_state": -0.24, "screening": -0.26}, "alignment_and_images_included_in_r²SCAN_eV": 0.06, "reference_sites_in_r²SCAN": [{"neighbours": "4 N at 1.89 to 1.90 Å", "Bader_charge_e": 2.4}]}, {"line": "N 1s", "atom": "N17", "which": "of the N at and around the defect, the one with the largest initial-state shift, which is on or near a site of its own, 4.9 Å from the nearest part of the defect", "neighbours_in_r²SCAN": "4 Al at 1.91 to 1.92 Å", "Bader_charge_in_r²SCAN_e": -2.41, "against": "the line of N in the perfect crystal", "shift_eV": {"r²SCAN": 0.21, "HSE06": 0.22, "PBEsol": 0.21}, "agreement_between_methods": "The three methods agree on the sign. They span 0.01 eV, or 5% of their mean size.", "parts_in_r²SCAN_eV": {"initial_state": 0.31, "screening": -0.1}, "alignment_and_images_included_in_r²SCAN_eV": 0.06, "reference_sites_in_r²SCAN": [{"neighbours": "4 Al at 1.89 to 1.90 Å", "Bader_charge_e": -2.4}]}], "structure_in_r²SCAN": {"shape": "One As lies on a 4-fold site of N, with 4 Al at 2.23 to 2.27 Å.", "largest_force_eV_per_Å": 0.03, "triplet_above_the_closed_shell_at_this_structure_and_k_point_eV": 4.94, "nearest_and_most_shifted_atoms": {"columns": "atom, x, y and z (Å from the defect's middle), Bader charge (e), and initial-state shift (eV; Al 2p, As 3d and N 1s) from its own site in the perfect crystal, or for one of the defect's own atoms from its reference", "rows": ["As1 0.000 0.000 0.000 -2.20 -6.54", "Al2 1.811 1.053 0.760 +2.34 -0.24", "Al3 -1.809 1.055 0.761 +2.34 -0.24", "Al4 0.001 -2.098 0.757 +2.34 -0.22", "Al5 0.001 0.004 -2.267 +2.36 -0.05", "Al6 0.000 0.003 3.069 +2.40 +0.34", "N7 0.002 -1.854 -2.554 -2.40 -0.14", "N8 -1.606 0.934 -2.555 -2.40 -0.15", "N9 1.609 0.934 -2.554 -2.40 -0.15", "N10 -3.191 0.020 0.049 -2.40 -0.06", "N11 3.193 0.017 0.049 -2.40 -0.06", "N12 -1.588 -2.779 0.048 -2.40 -0.04", "N13 1.590 -2.781 0.047 -2.40 -0.04", "N14 1.612 2.773 0.052 -2.40 -0.04", "N15 -1.611 2.773 0.055 -2.40 -0.03", "N16 0.001 -1.861 2.620 -2.40 -0.02", "N17 0.002 0.005 -4.914 -2.41 +0.31"]}, "references": {"As_Al(+2)": "One As lies on a 4-fold site of Al, with 4 N at 1.82 to 1.83 Å."}, "primitive_cell_Å": ["3.1071 0.0000 0.0000", "-1.5536 2.6908 0.0000", "0.0000 0.0000 4.9789"], "supercell_matrix": [[-4, 0, 0], [1, -2, 2], [2, 5, 0]], "nearest_image_Å": 12.4}, "run_times": ["r²SCAN relaxation in VASP, with core levels and a triplet's single point, 2 runs (160 atoms): 351 to 470 s each on 16 vCPUs (Intel Xeon).", "r²SCAN relaxation of the perfect cell in VASP, with core levels (160 atoms): 205 s on 16 vCPUs (AMD EPYC).", "r²SCAN single point in VASP, and its Bader charges in critic2, 3 runs (160 atoms): 169 to 245 s each on 16 vCPUs (AMD EPYC).", "r²SCAN single points without a core hole and with each, in VASP, from a semilocal warm-up, 4 runs (160 atoms): 252 to 511 s each on 16 vCPUs (AMD EPYC).", "HSE06 single point without a core hole, in VASP, from a semilocal warm-up, 3 runs (160 atoms): 566 to 627 s each on 16 vCPUs (AMD EPYC, Intel Xeon).", "HSE06 single point with a core hole, in VASP, from a semilocal warm-up, 6 runs (160 atoms): 383 to 524 s each on 16 vCPUs (AMD EPYC).", "PBEsol single points without a core hole and with each, in VASP, from a semilocal warm-up, 4 runs (160 atoms): 89 to 223 s each on 16 vCPUs (AMD EPYC, Intel Xeon).", "PBEsol single point without a core hole, in VASP, from a semilocal warm-up (160 atoms): 59 s on 16 vCPUs (Intel Xeon)."]}